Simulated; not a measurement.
{"series": "Core levels after adsorption of AsH3 on monoclinic HfO₂(-111)", "what_changes": "how the surface is ended", "about": "These values are gathered from the members' own records, and the series may have further members that aren't given here. A pair of members is compared in the methods that have both. The methods disagree on it if two put it in opposite orders, each by more than any stated margin, and it's otherwise too close to tell if one is within that margin. Signs are counted likewise. A percentage is null where the mean size is within the margin. Agreement between methods doesn't show that they're right.", "quantities": [{"quantity": "As 3d5/2 binding energy from the clean face's vacuum level, in eV", "methods_and_checks": ["Plane-wave PAW DFT in VASP 6.6.1, as the difference of total energies with and without a core hole, corrected on a surface for the hole's periodic images. Each functional takes the same structure, which r²SCAN+rVV10 in our DFT code relaxed, mostly from a learned potential's proposal. Each element's binding energies are tied to one measured line, so the functionals' agreement on their size shows little, and it's their changes between members that test them. The runs have a frozen core, and on our test molecules r²SCAN's 2p shifts of Al, Si, P and S were on average 6 to 7% larger than all-electron PySCF's, by up to 0.6 eV, and some metals' were off by as large a share or more. A small shift whose initial- and final-state parts nearly cancel can be off by a larger one. A member with unlike atoms of an element gives the sort that its note names. Unless the quantity names an element, that atom can be of another element from one member to the next, as the one that binds comes first. Outside metals each face has its own zero, its vacuum level, so a change of binding energy between faces includes that of their potentials, and spectra wouldn't show it as it stands. Members can differ in their site and coverage, and their own records have the known errors."], "members": [{"member": "bare monoclinic HfO₂(-111)", "note": "3d5/2 of As in AsH3, bonded to 3 H, and to Hf of the surface; its sort is unchecked against measurements", "r²SCAN": 48.55, "HSE06": 48.6, "PBEsol": 48.44}, {"member": "fluorinated monoclinic HfO₂(-111), with 18.3 F per nm²", "note": "3d5/2 of As in AsH3, bonded to 3 H, and to Hf of the surface; its sort is unchecked against measurements", "r²SCAN": 49.18, "HSE06": 49.25, "PBEsol": 49.07}, {"member": "hydroxylated monoclinic HfO₂(-111), with 2.3 terminal OH and 2.3 bridging OH per nm²", "note": "3d5/2 of As in AsH3, bonded to 3 H, and to Hf of the surface; its sort is unchecked against measurements", "r²SCAN": 48.15, "HSE06": 48.2, "PBEsol": 48.02}], "agreement": {"margin": 0.1, "all methods": {"on_each_member's_sign": {"agree": 3, "disagree": 0}, "on_each_pair's_order": {"agree": 3, "disagree": 0}}, "HSE06 against r²SCAN": {"on_each_member's_sign": {"agree": 3, "disagree": 0}, "on_each_pair's_order": {"agree": 3, "disagree": 0}, "mean_difference": 0.0567, "mean_absolute_difference_as_percent_of_the_mean_size": 0.1, "mean_absolute_difference_in_changes_between_members_as_percent_of_their_mean_size": 1.9}, "PBEsol against r²SCAN": {"on_each_member's_sign": {"agree": 3, "disagree": 0}, "on_each_pair's_order": {"agree": 3, "disagree": 0}, "mean_difference": -0.117, "mean_absolute_difference_as_percent_of_the_mean_size": 0.2, "mean_absolute_difference_in_changes_between_members_as_percent_of_their_mean_size": 1.9}}}, {"quantity": "shift from free AsH3's As bonded to 3 H, in eV", "methods_and_checks": ["Plane-wave PAW DFT in VASP 6.6.1, as the difference of total energies with and without a core hole, corrected on a surface for the hole's periodic images. Each functional takes the same structure, which r²SCAN+rVV10 in our DFT code relaxed, mostly from a learned potential's proposal. Each element's binding energies are tied to one measured line, so the functionals' agreement on their size shows little, and it's their changes between members that test them. The runs have a frozen core, and on our test molecules r²SCAN's 2p shifts of Al, Si, P and S were on average 6 to 7% larger than all-electron PySCF's, by up to 0.6 eV, and some metals' were off by as large a share or more. A small shift whose initial- and final-state parts nearly cancel can be off by a larger one. A member with unlike atoms of an element gives the sort that its note names. Unless the quantity names an element, that atom can be of another element from one member to the next, as the one that binds comes first. Outside metals each face has its own zero, its vacuum level, so a change of binding energy between faces includes that of their potentials, and spectra wouldn't show it as it stands. Members can differ in their site and coverage, and their own records have the known errors."], "members": [{"member": "bare monoclinic HfO₂(-111)", "note": "3d5/2 of As in AsH3, bonded to 3 H, and to Hf of the surface; counted from free AsH3's As bonded to 3 H; its sort is unchecked against measurements", "r²SCAN": -0.4, "HSE06": -0.34, "PBEsol": -0.46}, {"member": "fluorinated monoclinic HfO₂(-111), with 18.3 F per nm²", "note": "3d5/2 of As in AsH3, bonded to 3 H, and to Hf of the surface; counted from free AsH3's As bonded to 3 H; its sort is unchecked against measurements", "r²SCAN": 0.24, "HSE06": 0.31, "PBEsol": 0.17}, {"member": "hydroxylated monoclinic HfO₂(-111), with 2.3 terminal OH and 2.3 bridging OH per nm²", "note": "3d5/2 of As in AsH3, bonded to 3 H, and to Hf of the surface; counted from free AsH3's As bonded to 3 H; its sort is unchecked against measurements", "r²SCAN": -0.8, "HSE06": -0.74, "PBEsol": -0.88}], "agreement": {"margin": 0.1, "all methods": {"on_each_member's_sign": {"agree": 3, "disagree": 0}, "on_each_pair's_order": {"agree": 3, "disagree": 0}}, "HSE06 against r²SCAN": {"on_each_member's_sign": {"agree": 3, "disagree": 0}, "on_each_pair's_order": {"agree": 3, "disagree": 0}, "mean_difference": 0.0633, "mean_absolute_difference_as_percent_of_the_mean_size": 13.2, "mean_absolute_difference_in_changes_between_members_as_percent_of_their_mean_size": 1.0}, "PBEsol against r²SCAN": {"on_each_member's_sign": {"agree": 3, "disagree": 0}, "on_each_pair's_order": {"agree": 3, "disagree": 0}, "mean_difference": -0.07, "mean_absolute_difference_as_percent_of_the_mean_size": 14.6, "mean_absolute_difference_in_changes_between_members_as_percent_of_their_mean_size": 1.9}}}, {"quantity": "shift from the substrate's own line, of a surface atom that the species has changed, in eV", "methods_and_checks": ["Plane-wave PAW DFT in VASP 6.6.1, as the difference of total energies with and without a core hole, corrected on a surface for the hole's periodic images. Each functional takes the same structure, which r²SCAN+rVV10 in our DFT code relaxed, mostly from a learned potential's proposal. Each element's binding energies are tied to one measured line, so the functionals' agreement on their size shows little, and it's their changes between members that test them. The runs have a frozen core, and on our test molecules r²SCAN's 2p shifts of Al, Si, P and S were on average 6 to 7% larger than all-electron PySCF's, by up to 0.6 eV, and some metals' were off by as large a share or more. A small shift whose initial- and final-state parts nearly cancel can be off by a larger one. A member with unlike atoms of an element gives the sort that its note names. Unless the quantity names an element, that atom can be of another element from one member to the next, as the one that binds comes first. Outside metals each face has its own zero, its vacuum level, so a change of binding energy between faces includes that of their potentials, and spectra wouldn't show it as it stands. Members can differ in their site and coverage, and their own records have the known errors."], "members": [{"member": "bare monoclinic HfO₂(-111)", "note": "4f7/2 of surface Hf bonded to 6 O, and to As of the species; its sort is unchecked against measurements", "r²SCAN": 0.2, "HSE06": 0.21, "PBEsol": 0.18}, {"member": "fluorinated monoclinic HfO₂(-111), with 18.3 F per nm²", "note": "4f7/2 of surface Hf bonded to 3 O and 4 F, and to As of the species; its sort is unchecked against measurements", "r²SCAN": 0.89, "HSE06": 0.9, "PBEsol": 0.86}, {"member": "hydroxylated monoclinic HfO₂(-111), with 2.3 terminal OH and 2.3 bridging OH per nm²", "note": "4f7/2 of surface Hf bonded to 6 O, and to As of the species; its sort is unchecked against measurements", "r²SCAN": 0.1, "HSE06": 0.1, "PBEsol": 0.1}], "agreement": {"margin": 0.1, "all methods": {"on_each_member's_sign": {"agree": 2, "disagree": 0, "too_close_to_tell": 1}, "on_each_pair's_order": {"agree": 2, "disagree": 0, "too_close_to_tell": 1}}, "HSE06 against r²SCAN": {"on_each_member's_sign": {"agree": 2, "disagree": 0, "too_close_to_tell": 1}, "on_each_pair's_order": {"agree": 2, "disagree": 0, "too_close_to_tell": 1}, "mean_difference": 0.00667, "mean_absolute_difference_as_percent_of_the_mean_size": 1.7, "mean_absolute_difference_in_changes_between_members_as_percent_of_their_mean_size": 1.3}, "PBEsol against r²SCAN": {"on_each_member's_sign": {"agree": 2, "disagree": 0, "too_close_to_tell": 1}, "on_each_pair's_order": {"agree": 2, "disagree": 0, "too_close_to_tell": 1}, "mean_difference": -0.0167, "mean_absolute_difference_as_percent_of_the_mean_size": 4.2, "mean_absolute_difference_in_changes_between_members_as_percent_of_their_mean_size": 3.8}}}]}